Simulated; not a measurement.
{"formula": "CrNbF6", "space_group": "P-1", "property": "lattice thermal conductivity", "of": {"temperature_K": 300}, "method": {"name": "the phonons' Boltzmann equation with three-phonon, four-phonon and isotope scattering but none by spins, and wave-like tunnelling between branches, on forces from r²SCAN+U", "program": "The DFT code, phono3py 4.13 and FourPhonon 1.3, with our own scripts for the force constants", "known_error": "In our test of r²SCAN near 300 K on 7 crystals with such strongly damped phonons, it was typically a factor of 1.4 from the measured value, and mostly too low. None of those was a metal or a magnet, or held hydrogen."}, "notes": ["The crystal is taken as perfectly ordered, and any mixing of its elements on one kind of site, as in a solid solution, would usually lower the conductivity, and greatly if their masses differ widely.", "The conductivity is a mean over directions, for the perfect lattice as it is at 0 K, whether or not that survives to this temperature.", "The force constants were fitted to the forces in 86 randomly displaced supercells, with Born charges found by perturbation theory with PBEsol+U, on the crystal as relaxed in that, with a U of 2.8 eV on Cr and 3.5 eV on Nb.", "The forces are those of the antiferromagnetic state that was calculated, at 0 K. Heat that the spins carry is left out, and so is their scattering of phonons. That scattering would lower the lattice's part, above all where the spins are disordered. In our test at 300 K, MnF₂, MnO and MnTe, and NiO and Fe₂O₃ with a U, came out at 0.7 to 1.4 times their measured conductivities, but Cr₂O₃ at 3.4 times.", "The strongest bonds set the cubic forces' share, which says little of a loosely held atom.", "The carriers' medians are weighted by the heat that each mode carries, and that of the free path needn't be the product of the other two. These medians follow whichever modes still carry the heat, so more scattering can raise them.", "The carriers' speed along a direction is only its part that way, and the figures that name no direction are of the mean.", "Branches are counted from the lowest at each wavevector.", "The phonons' mesh has 1,331 wavevectors, and a listed mode's share of the heat is that of all its equivalent wavevectors together. The modes nearest Γ also stand for the longer waves that the mesh misses, so their shares, and those of the lowest frequencies, depend on the mesh. The four-phonon rates are sampled at random, so the lifetime and share of a mode that is scattered mostly that way can be far off.", "Tunnelling between branches is in the conductivity, and is left out of the shares of the heat and of the medians.", "An element's sites are numbered in the order in which the structure lists them.", "The heat capacity and the diffusivity too are the vibrations' alone.", "Wavevectors q are in the reciprocal axes of the conventional cell.", "The remaining notes are on the crystal's structure and ground state.", "r²SCAN+U can choose the wrong magnetic order, or give one to a crystal that really has none."], "caution": "Some of these results are doubtful; see the notes after them.", "structure": {"cell": {"a": 5.174, "b": 5.203, "c": 5.565, "alpha": 63.89, "beta": 89.95, "gamma": 62.65}, "sites": [["Cr", "1a", 0, 0, 0], ["Nb", "1f", 0.5, 0, 0.5], ["F", "2i", 0.1294, 0.1121, 0.2578], ["F", "2i", 0.2542, 0.1207, 0.7571], ["F", "2i", 0.4065, 0.4499, 0.2747]], "relaxed_in": "r²SCAN+U (U = 1 eV on Cr)", "starting_structure": "a calculated one from the Alexandria database"}, "values": {"conductivity_W_per_m_K": 2.7, "conductivity_by_axis_W_per_m_K": {"a": 2.9, "b": 2.1, "c": 3.9}, "principal_conductivities_W_per_m_K": [1.2, 2.8, 3.9], "isotopically_pure_conductivity_W_per_m_K": 2.7, "conductivity_in_100_nm_grains_W_per_m_K": 2.3, "conductivity_by_axis_within_one_100_nm_grain_W_per_m_K": {"a": 2.5, "b": 1.9, "c": 3.4}, "frequency_below_which_heat_is_carried_in_100_nm_grains_cm-1": {"50%": 59, "90%": 340}, "percent_of_heat_by_the_lowest_three_branches_in_100_nm_grains": 67, "lattice_thermal_diffusivity_mm2_per_s": 1.1, "isochoric_heat_capacity_MJ_per_m3_K": 2.42, "heat_carriers": {"median_free_path_nm": 7.3, "median_speed_km_per_s": 2.9, "median_lifetime_ps": 2.6, "percent_of_heat_capacity_that_carries_half_the_heat": 2.3}, "heat_carriers_along_the_best_direction": {"median_speed_km_per_s": 2.5, "median_lifetime_ps": 2.6, "percent_of_heat_capacity_that_carries_half_the_heat": 1.4}, "heat_carriers_along_the_worst_direction": {"median_speed_km_per_s": 1.6, "median_lifetime_ps": 2.1, "percent_of_heat_capacity_that_carries_half_the_heat": 1.2}, "frequency_below_which_heat_is_carried_cm-1": {"50%": 52, "90%": 290}, "percent_of_heat_by_frequency_cm-1": {"0 to 50": 48, "50 to 100": 25, "100 to 150": 5, "150 to 200": 4, "200 to 250": 3, "250 to 300": 5, "300 to 350": 2, "350 to 400": 3, "over 400": 4}, "percent_of_heat_by_branch": {"1": 23, "2": 31, "3": 18, "4": 2, "5": 2, "6": 2, "7 to 24": 23}, "modes_that_carry_the_most_heat": [{"branch": 2, "at": "q = (1/11, 0, 0)", "equivalent_wavevectors": 2, "frequency_cm-1": 21, "speed_km_per_s": 4.4, "lifetime_ps": 17, "percent_of_heat": 1.5}, {"branch": 3, "at": "q = (1/11, 0, 0)", "equivalent_wavevectors": 2, "frequency_cm-1": 21, "speed_km_per_s": 4.3, "lifetime_ps": 18, "percent_of_heat": 1.5}, {"branch": 2, "at": "q = (0, 0, 1/11)", "equivalent_wavevectors": 2, "frequency_cm-1": 21, "speed_km_per_s": 4.3, "lifetime_ps": 20, "percent_of_heat": 1.5}, {"branch": 3, "at": "q = (0, 1/11, 1/11)", "equivalent_wavevectors": 2, "frequency_cm-1": 24, "speed_km_per_s": 4.2, "lifetime_ps": 17, "percent_of_heat": 1.3}, {"branch": 3, "at": "q = (0, 0, 1/11)", "equivalent_wavevectors": 2, "frequency_cm-1": 26, "speed_km_per_s": 4.9, "lifetime_ps": 13, "percent_of_heat": 1.3}, {"branch": 2, "at": "q = (0, 1/11, 1/11)", "equivalent_wavevectors": 2, "frequency_cm-1": 22, "speed_km_per_s": 4.0, "lifetime_ps": 17, "percent_of_heat": 1.2}, {"branch": 2, "at": "q = (1/11, 1/11, 1/11)", "equivalent_wavevectors": 2, "frequency_cm-1": 14, "speed_km_per_s": 2.1, "lifetime_ps": 54, "percent_of_heat": 1.0}, {"branch": 2, "at": "q = (1/11, 1/11, 0)", "equivalent_wavevectors": 2, "frequency_cm-1": 22, "speed_km_per_s": 3.5, "lifetime_ps": 14, "percent_of_heat": 0.8}], "heat_capacity_weighted_anharmonic_linewidth_percent_of_frequency": 5.6, "cubic_forces_at_classical_thermal_displacements_percent_of_harmonic": 22, "four_phonon_percent_of_heat_carrying_phonons_scattering": 25, "tunnelling_percent_of_conductivity": 15}, "ground_state": {"method": "r²SCAN+U", "program": "dft", "energy_above_hull_meV_per_atom": 30, "magnetic_order": "antiferromagnetic", "kind_of_order_is_decided_in_this_method": false}, "notes_on_the_results": {"notes": ["The direction of the lowest principal value lies 4° from the normal to a and c.", "The conductivity would be 32% higher without four-phonon scattering, and 2% lower in the relaxation-time approximation.", "Our own correction for the longest sound waves, which phono3py's mesh samples poorly, gives 7% of the conductivity.", "The grains' walls are taken to scatter every phonon. The conductivity in grains includes 0.41 W/(m K) of tunnelling, which was calculated again with the walls' scattering added to the modes' widths. The values by axis within one grain include tunnelling.", "Tunnelling isn't calculated again for the mean values without four-phonon scattering and with one isotope of each element, but is held at 0.40 W/(m K).", "By the fitted force constants, the lowest optical mode at Γ is 97 cm⁻¹, with 100% of its kinetic energy on F (44% on F2 and 28% on F3); and the lowest mode of the waves that double the cell, at q = (0, 1/2, 0), is 32 cm⁻¹, moving the atoms mostly along c, with 40% of its kinetic energy on Nb, 37% on F (18% on F1 and 16% on F2) and 23% on Cr. Under 40 cm⁻¹ the fit can be off by tens of cm⁻¹, and can hide a weak instability. A mode can be low because its atoms are heavy, so these shares needn't show which atom is held most loosely.", "At 300 K its phonons are strongly damped. Heat then also shifts their frequencies, which is left out, and can change the value by a third or more.", "A separate calculation of its harmonic spectrum, by frozen waves, found no imaginary mode at its own wavevectors.", "The remaining notes are on the crystal's structure and ground state.", "The magnetic order is undecided, since the lowest states are too close to rank with confidence.", "The gap depends on the order: in r²SCAN+U and on the same k-points, another state, with a net moment of 5.0 μB per formula unit, has a gap that is 0.15 eV narrower.", "The crystal has moments on Nb, which has no U, and in our tests on such compounds the gap in r²SCAN+U was typically a third of HSE06's."]}, "run_times": {"this_property": ["Drawing of randomly displaced supercells: 1 s on 4 vCPUs (AMD EPYC).", "r²SCAN+U single point, 90 runs (spin-polarised): from 12 s (48 atoms, 2×2×2 k-mesh) to 2.5 min (80 atoms, 12 k-points) on 16 vCPUs, summing to 91 min.", "PBEsol+U single point, 4 runs (16 atoms, spin-polarised): from 9 s (24 k-points, light settings) to 26 s (48 k-points) on 4 vCPUs (Intel Xeon), summing to 72 s.", "PBEsol+U search for the lowest filling of the orbitals, 2 runs (16 atoms, 12 k-points, spin-polarised, light settings): 7 to 46 s each on 4 vCPUs (Intel Xeon).", "PBEsol+U relaxation, 3 runs (16 atoms, spin-polarised): from 9 s (150 k-points, 2 steps) to 18 s (48 k-points, 10 steps) on 16 vCPUs, summing to 37 s.", "PBEsol+U single point with band energies, 2 runs (16 atoms, 150 k-points, spin-polarised): 23 s (bands at 144 k-points) and 26 s (bands at 45 k-points) on 16 vCPUs (Intel Xeon).", "PBEsol+U DFPT permittivity and Born charges with their ground state (16 atoms, 60 k-points, further k-points of its own for the field's response, spin-polarised): 33 s on 16 vCPUs (Intel Xeon).", "phono3py and FourPhonon, phonon Boltzmann transport with three-phonon scattering and randomly sampled four-phonon processes, after a fit of force constants to given forces (8 atoms, 1,331 three-phonon q-points): 8.8 min on 16 vCPUs (AMD EPYC).", "Together these used 27 vCPU-hours."]}}